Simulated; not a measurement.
{"formula": "CoPd12Pt3", "space_group": "P4/mmm", "property": "electric field gradients and quadrupole couplings", "method": {"name": "r²SCAN", "program": "dft", "known_error": "In our tests on 74 crystals, none a known magnet or with a U, 83 quadrupole couplings lay typically 10% from the measured ones, but small ones can be far off, and in four salts with nearly degenerate d orbitals Fe's Mössbauer splittings were mostly 1.6 to 3 times too large."}, "notes": ["Spin–orbit coupling is left out, which can move the gradients at and beside Pt. In our tests it moved some heavy elements' by next to nothing, and Bi's in Bi₂Se₃ by over half.", "The gradients are those of the magnetic state, whose order, uneven filling of the orbitals or slight distortion can give a site a gradient or an asymmetry that the structure's symmetry forbids.", "The remaining notes are on the crystal's structure and ground state.", "r²SCAN puts the magnetic metals Cr, Fe and Co too low in energy beside many of their compounds, so one that has been made can seem unstable, most of all where that element is among its competing phases.", "r²SCAN can give a metal moments that are too large, or that the real one lacks, and can choose the wrong order."], "caution": "Some of these results are doubtful; see the notes after them.", "structure": {"cell": {"a": 3.906, "c": 15.546}, "sites": [["Co", "1a", 0, 0, 0], ["Pd", "1c", 0.5, 0.5, 0], ["Pd", "1d", 0.5, 0.5, 0.5], ["Pd", "2h", 0.5, 0.5, 0.246], ["Pd", "4i", 0, 0.5, 0.1191], ["Pd", "4i", 0, 0.5, 0.3734], ["Pt", "1b", 0, 0, 0.5], ["Pt", "2g", 0, 0, 0.2471]], "relaxed_in": "r²SCAN", "starting_structure": "a calculated one from the Alexandria database"}, "values": {"sites": null}, "ground_state": {"method": "r²SCAN", "program": "dft", "energy_above_hull_meV_per_atom": 21, "magnetic_order": "ferromagnetic"}, "notes_on_the_results": {"notes": ["The gradients are for atoms at rest. Vzz is the tensor's principal value of largest size, in 10²¹ V/m², and η its asymmetry. A site's number counts its element's sites in the structure's order. None is given as a value, since a gradient at Pt didn't settle.", "The gradient at Pt1 didn't settle, since its Vzz of about −0.78 changes by 0.20 on a coarser mesh of k-points.", "At Pt2, Vzz = −1.73 along c and η = 0. A coarser mesh of k-points changes it by 6%.", "By Löwdin's projections, Pt2's d orbitals hold 9.00 electrons, and dxy + dx²−y² − (dxz + dyz)/2 − dz² is −0.03, with z along the axis of Vzz. These counts move charge from anions to cations, so they compare only between sites with like neighbours, and to about 0.03 electron. A positive imbalance makes Vzz more positive, but uneven p orbitals, which aren't counted, often outweigh it.", "Vzz at other sites: Co +5.62, Pd1 −0.37, Pd2 −1.70, Pd3 −1.45, Pd4 −1.34, Pd5 −0.99.", "At another element's site that isn't called unsure, a coarser mesh of k-points may change the gradient by up to a quarter, or by 0.04 × 10²¹ V/m² where it is small."]}, "run_times": {"this_property": ["r²SCAN single point with electric field gradients, 2 runs (16 atoms, spin-polarised, 800 eV cutoff): 4.4 min (392 k-points) and 6.7 min (768 k-points) on 16 vCPUs (Intel Xeon).", "r²SCAN single point (16 atoms, 864 k-points, spin-polarised): 4.0 min on 16 vCPUs (Intel Xeon).", "Together these used 4.0 vCPU-hours."]}}